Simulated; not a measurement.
{"title": "XeF₂ breaking its Xe–F bond, on bare Cu(110)", "sort": "an etchant's dissociation", "process": "chemical etching, by neutral molecules or atoms in a vacuum, with no ions, light or solvent", "equation": "the surface + XeF₂(g) → F (on 2 Cu) + XeF (on 2 Cu)", "notation": "A star marks an atom that is bound to the rest of the solid, a dot a dangling bond, and (g) one molecule or atom in the gas.", "surface": "bare Cu(110).", "molecules": ["XeF₂, xenon difluoride"], "series": [{"series": "A molecule breaks one of its bonds on a bare surface (the surface: bare Cu(110))", "what_changes": "the etchant", "here": "XeF₂"}, {"series": "A molecule breaks one of its bonds on a bare surface (the etchant: XeF₂)", "what_changes": "the surface and its site", "here": "bare Cu(110)"}], "method": {"slab": "The slab was cut from the bulk crystal, with 6 atomic layers. The lowest 2 are held at the bulk's places. For this record DFT relaxed all but the 24 held atoms of the slab's 72 (Cu₇₂), in a periodic cell of 10.07 by 10.68 Å at 90° (1.08 nm²) that is 25 Å high.", "dft": "Plane-wave PAW DFT, with a cutoff of 570 eV (around which the plane waves fade out), a 4×4 mesh of k-points shifted from Γ by 0.5 and 0.5 of a step, Gaussian smearing of 0.2 eV and a dipole correction. Each gas is one molecule in a box, at the same cutoff. Structures were converged on r²SCAN+rVV10's own forces, to 0.03 eV/Å unless a doubt says otherwise, by our optimiser, in which a learned potential only chooses the next point. Each energy is then a single point with a search for lower electronic states, magnetic ones included. The values in rev-vdW-DF2 and RPBE are such single points on r²SCAN+rVV10's structures, and not those methods' own minima or saddles. RPBE has no dispersion term, so can put a state that dispersion binds, as it does a large adsorbed molecule, far too high.", "search": "Paths were searched with the potential PET-MAD (PET-MAD-S 1.6, learned from r²SCAN without spin), with D3(BJ) added. From 2 choices of reacting atoms it relaxed 80 poses with the bonds half made, tried to climb from 10 of them to saddles, and drove the bonds from 10 other starts, and found 10 paths, repeats included. One of the lowest paths was then tried in DFT. A lower path, or another reaction altogether, may exist. Any barrier between the gas and the path's start wasn't searched for in DFT. Beside those counts, a second search from 26 new starts, with another learned potential, offered DFT no further path. The lowest product was sought from poses of the whole gas, and then by 346 relaxations in another learned potential, with the fragments set down at random sites or as in like cases' products. DFT relaxed 4 of the forms that those searches gave. The times that are listed leave out those searches' runs on the potentials.", "zero_point_terms": "They are harmonic, from the vibrations of 4 atoms at and around the reacting bonds, with all the others held.", "warnings": "The optimiser's points go through the program's interface for dynamics, which can warn of a trajectory's energy whenever the search jumps to an unrelated structure. A real change of electronic state at a given structure shows against its single point, and is then listed as a doubt."}, "known_errors": ["This sort of step hasn't been checked against measurements. Where 17 saddles from the same search were set against experiments, mostly for small molecules on silicon and metals, r²SCAN+rVV10's energy from the gas was off by 0.38 eV on average (70% of their mean size), and too low in 16. In a related check of 14 measured bonds of H, O, Cl and I atoms to metals, r²SCAN+rVV10 overbound by a mean 12% (28% in the four with a halogen), where RPBE erred by 5%.", "In a random 44 steps with a whole barrier, a harder search from another seed moved that by a mean 0.04 eV (3%), and lowered no highest saddle by over 0.05 eV, but in two it found only a barrier 0.3 or 0.5 eV (5 or 48%) higher. Of eight with a partial or stray path, it lowered one by 1.05 eV (75% of those barriers' mean). Of 11 with no barrier, it gave a saddle in one. ", "Energies are electronic ones, extrapolated to no smearing, with no zero-point, thermal or entropy terms and no spin–orbit coupling. They hold for this slab and coverage, and the slab's size wasn't varied for this case."], "reacting_bonds": {"mechanism_searched": "One Xe–F bond parts. The halves were drawn towards open atoms of the surface, but are free to end anywhere, or to part further.", "site_and_mechanism": "with only F drawn to Cu", "bonds_to_break": ["F74–Xe73"], "pairs_that_the_search_drew_together": ["Cu49–F74"]}, "outcome": "No barrier was found along this path. DFT followed it downhill to the reacted state. It starts 1.02 eV below the reactants apart, with the gas's nearest atom 1.9 Å from one of the surface's. At another site the product's fragments didn't hold, but parted further as DFT relaxed them, for a reaction energy of -5.93 eV in r²SCAN+rVV10.", "values": [{"quantity": "barrier from the path's start to its end", "definition": "No saddle was found, in r²SCAN+rVV10. The other methods didn't test that.", "eV": {"r²SCAN+rVV10": 0.0}}, {"quantity": "reaction energy", "definition": "The energy of the path's end less that of the reactants apart. It's negative where the step releases energy. The product is the minimum in which this path ends, and may not be the lowest.", "eV": {"r²SCAN+rVV10": -2.89, "rev-vdW-DF2": -2.35, "RPBE": -1.79}, "agreement": "The slab's 2 methods with dispersion agree on the sign, and span 0.54 eV, or 19% of r²SCAN+rVV10's value. RPBE, without dispersion, has the same sign as r²SCAN+rVV10.", "zero_point_term_to_add_eV": {"r²SCAN+rVV10": -0.01}}], "notes": ["A separate search over sites and conformers found no product of this equation alone that lies more than 0.05 eV below this path's."], "states": {"about": "All of these are r²SCAN+rVV10's, unless a key names another method. An atom's number is its place in the cell, and a bonded neighbour is any atom within about 1.3 times the sum of the covalent radii, which at a saddle can be a mere contact. Energies count from the surface before the step, with any arriving gas far away. Where a molecule has no bound empty level, its LUMO is a state of its box. A d band's centre is taken from 10 eV below the Fermi level to 5 eV above. The dipole is the whole cell's, and is positive where its positive end is on top.", "in_order": [{"state": "the surface before the step", "is": "a minimum", "bonded_neighbours_Å": {"Cu49": "11 Cu at 2.46 to 2.56"}, "bader_charges_e": {"Cu49": -0.01}, "work_function_eV": 4.54, "d_band_centres_from_the_fermi_level_eV": {"Cu49": -2.87}, "dipole_e_Å": -0.02}, {"state": "the arriving gas", "is": "a molecule of XeF₂", "lengths_Å": {"F74–Xe73": 1.99}, "bonded_neighbours_Å": {"Xe73": "F74 1.99, F75 1.99", "F74": "Xe73 1.99"}, "bader_charges_e": {"Xe73": 1.21, "F74": -0.6}, "homo_lumo_gap_eV": {"r²SCAN+rVV10": 4.71}}, {"state": "the path's start", "is": "no minimum, but the point from which DFT's free relaxation began, as the potential's search placed it", "energy_eV": -1.02, "lengths_Å": {"F74–Xe73": 2.91, "Cu49–F74": 4.17}, "other_bonds_since_the_reactants": "Cu63–F74 formed"}, {"state": "the path's end", "is": "a minimum", "energy_eV": -2.89, "lengths_Å": {"F74–Xe73": 4.11, "Cu49–F74": 4.0}, "bonded_neighbours_Å": {"Cu49": "11 Cu at 2.47 to 2.54", "Xe73": "F75 2.24, Cu61 2.68, Cu70 2.73", "F74": "Cu63 1.92, Cu66 1.93"}, "bader_charges_e": {"Cu49": 0.0, "Xe73": 0.34, "F74": -0.71, "sum over the atoms from the gas": -1.01}, "work_function_eV": 6.53, "dipole_e_Å": -1.25, "other_bonds_since_the_reactants": "Cu61–Xe73, Cu63–F74, Cu66–F74 and Cu70–Xe73 formed"}]}, "structures": {"about": "Positions in Å of the reacting groups and the atoms that hold them, with the vacuum along +z. The minima and saddles are r²SCAN+rVV10's. The slab is periodic in its plane, so two bonded atoms may be printed a cell apart.", "the path's start": "Cu49 6.33 8.85 11.16; Cu61 7.56 10.69 12.24; Cu63 7.58 7.06 12.77; Cu66 10.10 7.11 12.28; Cu70 5.05 10.67 12.22; Xe73 6.55 8.36 16.93; F74 7.70 6.98 14.64; F75 5.64 9.40 18.80", "the path's end": "Cu49 6.30 8.88 11.04; Cu61 7.55 10.68 12.23; Cu63 7.51 7.11 12.29; Cu66 10.10 7.12 12.30; Cu70 5.05 10.68 12.24; Xe73 6.36 10.43 14.63; F74 8.79 7.25 13.71; F75 6.20 10.27 16.86"}, "run_times": ["search for the step's paths with the learned potential PET-MAD and D3(BJ) (75 atoms): 405 s on 16 vCPUs (Intel Xeon).", "starts for a second search with the learned potential PET-MAD and D3(BJ) (75 atoms): 268 s on 8 vCPUs (AMD EPYC).", "searches for saddles and their ends with a learned potential, and not DFT (75 atoms): 8 s on one shared H100.", "r²SCAN+rVV10 relaxation, with the learned potential PET-MAD choosing the steps (72 atoms): 205 s on 16 vCPUs (AMD EPYC).", "r²SCAN+rVV10 single point, with a search for lower electronic states (72 atoms): 1,295 s on 16 vCPUs (Intel Xeon 6975P-C).", "r²SCAN+rVV10 relaxation of a molecule in the DFT code, with the learned potential PET-MAD choosing the steps (3 atoms): 23 s on 8 vCPUs (AMD EPYC).", "r²SCAN+rVV10 single point of a molecule in the DFT code, with a search for lower electronic states (3 atoms): 21 s on 8 vCPUs (AMD EPYC).", "r²SCAN+rVV10 search for saddles and their ends in the DFT code, with the learned potential PET-MAD choosing the steps, 2 runs (75 atoms): 956 to 6,567 s each on 32 vCPUs (AMD EPYC, Intel Xeon).", "r²SCAN+rVV10 single point, with a search for lower electronic states, 8 runs (75 atoms): 577 to 2,240 s each on 32 vCPUs (AMD EPYC, AMD EPYC 9755, Intel Xeon 6975P-C).", "r²SCAN+rVV10 relaxation, with the learned potential PET-MAD choosing the steps, 4 runs (75 atoms): 260 to 877 s each on 32 vCPUs (AMD EPYC 9755, Intel Xeon 6975P-C).", "rev-vdW-DF2 single point of a molecule in the DFT code, with a search for lower electronic states (3 atoms): 26 s on 8 vCPUs (Intel Xeon).", "RPBE single point of a molecule in the DFT code, with a search for lower electronic states (3 atoms): 15 s on 8 vCPUs (Intel Xeon).", "rev-vdW-DF2 single point, with a search for lower electronic states (72 atoms): 742 s on 16 vCPUs (Intel Xeon).", "RPBE single point, with a search for lower electronic states (72 atoms): 437 s on 16 vCPUs (AMD EPYC).", "rev-vdW-DF2 single point, with a search for lower electronic states (75 atoms): 350 s on 32 vCPUs (Intel Xeon).", "RPBE single point, with a search for lower electronic states (75 atoms): 563 s on 32 vCPUs (AMD EPYC 9755).", "r²SCAN+rVV10 force constants by finite differences in the DFT code (75 atoms): 943 s on 32 vCPUs (Intel Xeon).", "r²SCAN+rVV10 force constants by finite differences in the DFT code (3 atoms): 111 s on 8 vCPUs (Intel Xeon).", "r²SCAN+rVV10 force constants by finite differences in the DFT code (72 atoms): 694 s on 16 vCPUs (AMD EPYC 9755)."]}